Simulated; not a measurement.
{"formula": "Ti6Pt5Cu", "space_group": "C2/m", "property": "orbital make-up of the electronic states", "method": {"name": "r²SCAN, with Löwdin's projections of the states", "program": "our DFT code", "known_error": "In our tests on 61 crystals, our DFT code and VASP agreed within 0.05 eV on a centre and 1 point on a share nine times in ten, but another choice of orbitals often changes a share by 10 to 60% of itself, and typically moves a centre by 0.1 eV, or by 0.3 for an early metal's d and 0.7 for a metal's p."}, "notes": ["Our DFT code projects the states on free atoms' orbitals, made orthogonal by Löwdin's method, and our own script averages over energy, so counts and shares are approximate.", "A shell's centre is the mean energy of the middle 80% of its filled states, over all its element's atoms, and its marks are the means around their 10% and 90% points. Its count includes its share of the bonds, so a formally empty shell has one too.", "Energies are from the Fermi level, and states are counted down to −12 eV, or −17 for Ti 3d. A shell may have gaps between its marks, so its centre is a mean and needn't be a level. Weight in a distant band can pull a mark far out, and the centre too.", "Densities of states are of both spins, and are converged to about 5%, except beside narrow peaks and in dips. Those at the Fermi level are averaged over about 0.1 eV, so beside a steep edge they take in its tail.", "The rest of the states lies in shells that aren't named, such as most elements' outer s, or in no orbital, as between the atoms. Most metals' empty p shells aren't projected on, so their neighbours' counts and shares take in part of that weight.", "These states are calculated without spin–orbit coupling, which would split Pt 5d.", "The remaining notes are on the crystal's structure and ground state.", "r²SCAN can give a metal moments that are too large, or that the real one lacks, and can choose the wrong order."], "values": {"filled_shells": {"Ti 3d": {"electrons_per_atom": 2.9, "centre_eV": -2.07, "lower_mark_eV": -5.3, "upper_mark_eV": -0.3}, "Pt 5d": {"electrons_per_atom": 8.9, "centre_eV": -4.22, "lower_mark_eV": -5.7, "upper_mark_eV": -2.4}, "Cu 3d": {"electrons_per_atom": 9.7, "centre_eV": -3.3, "lower_mark_eV": -4.5, "upper_mark_eV": -2.4}}, "states_at_the_fermi_level_per_eV_per_atom": 0.66, "mean_states_per_eV_per_atom_in_ranges_from_the_fermi_level": {"−1.5 to 0 eV": 0.77, "−0.3 to 0 eV": 0.69, "0 to 0.3 eV": 0.68, "0 to 1.5 eV": 0.98}, "shares_at_the_fermi_level_percent": {"Ti 3d": 69, "Pt 5d": 15, "Cu 3d": 3, "the rest": 13}, "states_at_the_fermi_level_per_eV_per_atom_of_its_element": {"Ti 3d": 0.91, "Pt 5d": 0.24, "Cu 3d": 0.21}}, "structure": {"cell": {"a": 13.622, "b": 5.615, "c": 4.771, "beta": 91.41}, "sites": [["Ti", "4g", 0, 0.2508, 0], ["Ti", "8j", 0.1673, 0.2504, 0.6628], ["Pt", "2c", 0, 0, 0.5], ["Pt", "4i", 0.1656, 0, 0.1651], ["Pt", "4i", 0.3371, 0, 0.8358], ["Cu", "2d", 0, 0.5, 0.5]], "relaxed_in": "r²SCAN", "starting_structure": "a calculated one from the Alexandria database"}, "ground_state": {"method": "r²SCAN", "program": "our DFT code", "energy_above_hull_meV_per_atom": 37, "magnetic_order": "antiferromagnetic"}, "notes_on_the_results": {"notes": ["Within 1.5 eV of the Fermi level the density of states, per eV and atom and averaged over about 0.1 eV, is highest (1.34) at +1.15 eV. Within 1.5 eV of the Fermi level it is lowest (0.58) at the lower end of that range."]}, "run_times": {"this_property": ["Our DFT code, r²SCAN single point with density of states (24 atoms, 8×8×8 k-mesh, 14×14×14 k-mesh for the density of states, spin-polarised): 15 min on 16 vCPUs (AMD EPYC)."]}}